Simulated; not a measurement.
{"film": "amorphous In–Ga–Zn oxide (In:Ga:Zn = 3:1:1)", "defect": "an oxygen vacancy", "series": "Oxygen vacancies in amorphous In–Ga–Zn oxide (In:Ga:Zn = 3:1:1), from site to site", "method": "Plane-wave PAW DFT in our DFT code, at the one k-point (¼, ¼, ¼) and at the film's own fixed lattice. r²SCAN found the structures, with the middle of a smooth cutoff at 330 eV in the searches and then at 540 eV. HSE06, DD-PBE0 and HISS are single points at those structures, at 510 eV. DD-PBE0 has 1/ε∞ = 0.26 of exact exchange, by the film's calculated ε∞, and HISS is a double range-separated hybrid. An even number of electrons was relaxed without spin, and then tested for a lower magnetic state in r²SCAN, but in the hybrids only at saddles with a narrow gap. \"HSE06, relaxed\" is no single point, but has each structure converged again in HSE06. At each charge DFT relaxed starting structures about the site, and for a full shell that stayed there a learned potential proposed more. The lowest form at the site was taken, which needn't be the lowest in the cell. Where hops were searched, it then settled, step by step, into any lower minimum that it reaches with its electrons kept, either over less than 0.2 eV or, if that minimum is no hop away, by a way no higher than its lowest hop. Values are for the settled form unless they say otherwise. A vacancy lies at that O site of the perfect film which is left over when all O are matched to those by the least movement, so it can move while trapped electrons stay on some of the same metals. An ionised one often settles at another site, and its main level then includes that move. Annealing, which wasn't done, would let an ionised one find lower sites and the glass close up further about it, and so raise its levels. A formation energy has the Fermi level at the conduction edge, counts O from ½O₂ and H from ½H₂ at rest, and has Kumagai and Oba's correction for a charge's images. A level (q/q′) is the Fermi level at which those charges tie. Levels are counted from the same method's conduction edge in the perfect cell, with its atoms at rest, so a negative one is in the gap and a positive one in the band. That edge is at Γ, from a 2×2×2 mesh. Electrons that spread over more than a quarter of the atoms are the band's, and give no value. Atoms' shares and charges, lengths and harmonic wavenumbers are r²SCAN's. A free energy adds the ideal gas and three modes for each atom that comes or goes, and no other change in the film's vibrations or edges. To see whether the glass itself had relaxed, each full shell's form was undone, with any missing O put back in the best of up to 25 holes. A form one hop away wasn't, and may include such a gain. It's the end of one of the lowest few hops, and others may end lower. In, Ga and Zn count as bonded to O within 2.65, 2.35 and 2.5 Å, and to H within 2.45, 2.2 and 2.25. A bond to O is broken or made if it passes that by 0.15 Å on both sides. Coordinates are in Å from the O, the vacant site, the H or the middle of two H.", "film's_making": "The film is modelled by 8 cubic, periodic and stoichiometric cells of 168 atoms, with no surface and no hydrogen of their own. A learned potential cooled each from a melt, at 10 K/ps from 1,900 to 700 K, at no pressure. r²SCAN relaxed the cells to zero pressure, though a cube keeps a shear stress of about 1 GPa, and aged them: it put a vacancy (neutral, and +2) or a proton at each O, or a hydride beside each metal atom, relaxed, undid that and relaxed again, and kept any form that was over 0.04 eV lower with no O–O or metal–metal bond. A wider search can still find lower ones. A sputtered or ALD film isn't made so, and its structure may differ.", "known_errors": "At 34 sites r²SCAN's search was repeated with twice the effort and another seed. Of their 60 forms, 49 kept their energy within 0.05 eV. Seven came out lower, by up to 0.4 eV (about 30% of r²SCAN's gap), and four higher, by up to 0.75. Forms in five compositions were relaxed again in cells eight times as large, in r²SCAN at the lower cutoff and with no new search. Some bare vacancies then gave their electrons to the band, and fell by 0.4 to 1.5 eV (30% of r²SCAN's gap or more), so the small cell can hold forms that a film wouldn't. They were all three neutral ones whose filled level lay within 0.3 eV of the conduction edge, three of 13 from there to 0.7, and seven of nine at +1 within 0.6, but none of 13 deeper forms. With electrons kept at the defect, 39 levels moved by 0.05 eV (root mean square; 4% of that gap), and 81 formation energies by 0.06, but 20 others, in which more than five atoms move over 0.5 Å, by 0.18 (15%). At the same structures, 16 r²SCAN levels differed in VASP by 0.04 eV, and 40 formation energies by 0.07 (root mean squares; 3 and 5% of the gap). From each method's conduction edge, 29 levels lay on average 0.57 eV higher in r²SCAN than in the RPA with G₀W₀'s edge, and 0.40 higher in HSE06 (19 and 14% of G₀W₀'s gap). DD-PBE0's and HISS's differed from the RPA's by 2 and 5% of it (root mean squares), though their gaps are 17% wider. Where the ionised vacancy barely stays at its site, how far it settles depends on the search. ", "lab_check": "We found no measured thermodynamic level or formation energy of this defect in an amorphous film, so those and their trends with composition are unchecked. In crystalline ZnO, each method makes the vacancy deep, with no stable +1 charge, as is observed. Its filled level's depth there was 32% (1.0 eV) less than its absorption peak's energy in HSE06, which misses our bar of 0.8 eV, and 9 to 11% less in DD-PBE0 and HISS. With no bar set, 53 neutral vacancies' filled levels in amorphous InGaZnO₄ were compared with the mean optical depths of states in two sorts of transistor, which were put down to vacancies only by comparison with DFT. On average HSE06's were 17 and 31% too shallow, DD-PBE0's 36 and 13% too deep, and HISS's within 15%. HSE06's gap of amorphous InGaZnO₄ is 21% under measured ones, and DD-PBE0's and HISS's are 8 to 9% over.", "cell": {"atoms": "In42 Ga14 Zn14 O98", "side_Å": 13.07, "film's_density_g/cm³": 6.27}, "site": "cell 5, site 99 (In3Zn), an O that was chosen at random, apart from its cell's others", "that_O_in_the_perfect_film": {"its_metals_(and_how_many_O_each_has)": "Zn at 2.10 Å (4 O), In at 2.10 Å (5 O), In at 2.18 Å (5 O), In at 2.24 Å (6 O)", "Bader_charge_e": -1.27, "electron's_potential_energy_over_the_mean_at_O_eV": 0.24, "atoms_within_3.5_Å_xyz": "O 0.00 0.00 0.00; Zn -0.13 -1.58 1.38; In 2.05 0.46 0.07; In -0.63 1.71 1.20; In -0.05 -1.53 -1.63; O 1.26 1.34 1.99; O 0.56 -2.69 0.00; O 2.04 -0.46 -1.87; O -2.17 -1.38 -1.14; Ga -2.60 0.43 -1.06; O -2.58 1.21 0.58; O -1.72 -1.00 2.30; O -1.58 1.29 -2.31"}, "cell's_gap_eV": {"r²SCAN": 1.24, "HSE06": 2.33, "DD-PBE0": 3.11, "HISS": 3.23, "HSE06, relaxed": 2.39}, "calculated_static_permittivity_in_the_correction": 13.9, "charges": [{"charge": "+2", "starting_structures": "25, of which 1 went to another place or bonding", "has_settled_at_another_O_site": {"its_metals_(and_how_many_O_each_has)": "In at 2.08 Å (5 O), In at 2.12 Å (6 O), In at 2.26 Å (5 O)", "Bader_charge_e": -1.28, "electron's_potential_energy_over_the_mean_at_O_eV": 0.61}, "from_the_chosen_site_Å": 2.71, "film's_change": {"furthest_move": "O by 2.24 Å", "move_over_0.5_Å": "1 O, 1 In and 1 Zn", "bonds_broken": "2 In–O", "bonds_made": "3 In–O, 1 Ga–O and 3 Zn–O"}, "atoms_within_3.5_Å_xyz": "O -0.95 -1.02 -1.74; In 0.95 -1.60 1.59; In 1.10 -0.93 -2.09; O 1.80 -1.81 -0.38; O 1.62 2.08 0.73; O -0.78 -0.81 2.75; O -1.54 2.43 -0.82; O 1.91 0.94 -2.13; In -1.95 0.78 -2.18; Zn -1.24 -2.73 -0.57; In -0.32 3.03 0.84; Zn 2.94 1.39 -0.61; O -0.27 1.97 2.71; O 2.02 -0.23 2.72; Ga 1.57 1.56 2.60; O -0.47 -3.17 1.26", "formation_energy_eV": {"r²SCAN": 1.9, "HSE06": 2.12, "DD-PBE0": 2.84, "HISS": 3.27, "HSE06, relaxed": 2.12}, "of_which_the_images'_correction_in_r²SCAN_eV": 0.35, "formation_energy_at_the_chosen_site,_before_it_settles_eV": {"r²SCAN": 2.13, "HSE06": 2.27, "DD-PBE0": 2.98, "HISS": 3.33, "HSE06, relaxed": 2.32}}, {"charge": "+1", "starting_structures": "4, of which 4 gave electrons to the conduction band", "no_form": "r²SCAN found none here, and the hybrids weren't tried."}, {"charge": "0", "starting_structures": "78, of which 52 gave electrons to the conduction band and 9 went to another place or bonding", "trapped_electrons": {"of_the_highest_filled_level": "In with 3 O has 16% (and gains 0.66 e), In with 3 O has 12% (and gains 0.48 e)", "closest_of_those_metals": "In–In at 2.74 Å, against 3.16 in the perfect film"}, "film's_change": {"furthest_move": "O by 1.12 Å", "move_over_0.5_Å": "1 O", "bonds_broken": "1 In–O", "bonds_made": "1 In–O and 2 Zn–O"}, "atoms_within_3.5_Å_xyz": "In 1.73 0.58 -0.02; In -0.51 1.80 1.00; Zn -0.13 -1.87 1.53; In -0.10 -1.66 -1.76; O 0.54 -2.60 -0.03; O 1.88 -0.49 -1.84; O -2.13 -1.35 -1.15; O -2.46 1.17 0.57; Ga -2.63 0.46 -1.10; O -1.49 1.25 -2.30; O -1.68 -1.09 2.26; O 2.88 -0.30 1.49; O 0.59 1.75 2.77", "trapped_electrons'_Kohn–Sham_level_eV": {"r²SCAN": -0.82, "HSE06": -1.5, "DD-PBE0": -2.25, "HISS": -2.11, "HSE06, relaxed": -1.34}, "formation_energy_eV": {"r²SCAN": 3.31, "HSE06": 3.04, "DD-PBE0": 3.07, "HISS": 3.41, "HSE06, relaxed": 3.01}}], "level_(+2/0)_from_the_conduction_edge_eV": {"r²SCAN": 0.71, "HSE06": 0.46, "DD-PBE0": 0.12, "HISS": 0.07, "HSE06, relaxed": 0.44}, "stable_charge_at_the_conduction_edge,_before_any_hop": {"r²SCAN": "+2", "HSE06": "+2", "DD-PBE0": "+2", "HISS": "+2", "HSE06, relaxed": "+2"}, "those_methods_agree_on_it": true, "levels_with_every_charge_at_the_chosen_site_eV": {"(+2/0)": {"r²SCAN": 0.59, "HSE06": 0.39, "DD-PBE0": 0.04, "HISS": 0.04, "HSE06, relaxed": 0.35}}, "notes": ["At charge 0, r²SCAN's search found a way under 0.2 eV high on which it gives electrons to the conduction band.", "At charge 0, the first starts gave no form, so further ones moved metals or an O by 1 to 3 Å, and how fast this one arises is unknown.", "At charge 0, a start in which the vacancy went to another site lay 0.2 eV lower in the search."], "note_on_the_runs": "A run of rough relaxations has up to four, with the time of all and the steps of the longest.", "run_times": ["rough r²SCAN relaxations of a search, in our DFT code, 24 runs (167 to 168 atoms): 42 to 546 s each on 8 vCPUs (AMD EPYC).", "relaxations with a learned potential, and not DFT, 2 runs (167 atoms): 3 to 8 s each on one shared H100.", "rough r²SCAN relaxations of a search, in our DFT code, 18 runs (167 to 168 atoms): 237 to 2,393 s each on 4 vCPUs (AMD EPYC, Intel Xeon).", "r²SCAN relaxation and single point, in our DFT code, 4 runs (167 to 168 atoms): 242 to 294 s each on 8 vCPUs (AMD EPYC).", "single points in HSE06, DD-PBE0, HISS, with the search for lower states, in our DFT code, 3 runs (167 to 168 atoms): 41 to 50 s each on one H200.", "HSE06 relaxation and single point, in our DFT code, 3 runs (167 to 168 atoms): 20 to 26 s each on one H200.", "single points in HSE06, DD-PBE0, HISS, with the search for lower states, in our DFT code (167 atoms): 695 s on 16 vCPUs (AMD EPYC).", "HSE06 relaxation and single point, in our DFT code (167 atoms): 495 s on 16 vCPUs (AMD EPYC).", "the molecule O₂ in each method, in our DFT code (2 atoms): 46 s on one H200.", "r²SCAN force constants by finite differences, in our DFT code (168 atoms): 267 s on 8 vCPUs (AMD EPYC).", "single points in r²SCAN, HSE06, DD-PBE0, HISS, with the search for lower states, in our DFT code (168 atoms): 120 s on one H200.", "single points in HSE06, with the search for lower states, in our DFT code (168 atoms): 38 s on one H200."]}